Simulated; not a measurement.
{"film": "organosilicate glass (SiCOH) with one methyl group to three Si", "guest": "Re", "method": "Plane-wave PAW DFT in our DFT code, at Γ, in fixed periodic cells with one added atom of the guest. Many starts were proposed by a learned potential, and r²SCAN found every structure here, with a cutoff of 330 eV, coarse grids and a held total spin. Energies are single points at those structures, with a free spin and the program's search for lower electronic states, in r²SCAN, r²SCAN+rVV10 and PBEsol at 570 eV, and in HSE06 and DD-PBE0 at 510 eV. (The cutoffs are smooth, and the program's warnings quote their upper ends, 10% higher.) Another method may prefer another site, spin or path than r²SCAN's. DD-PBE0 is PBE0 with 1/ε∞ of exact exchange, here 0.48. A full shell with a wide gap was tested for a magnetic state only in r²SCAN. There is no spin–orbit coupling, and no thermal or zero-point term. A cell's highest filled and lowest empty Kohn–Sham levels are given where they lie at the guest, shifted for its images, which can put them outside the gap.", "cells": "The film is modelled by 5 periodic cells, with no surface, which were chosen from 12 for a low energy and a wide gap. Each was built from chosen groups, with no dangling bond, by Wooten, Winer and Weaire's bond switching on our own rough springs, at a chosen 1.72 g/cm³, so its chemistry is assumed, and a deposited film has more defects. The learned potential PET-MAD-S 1.6 then relaxed each, with or without a brief anneal, and kept whichever of 60 or more local disturbances lowered it, and r²SCAN+rVV10 relaxed it to zero stress. This record uses 3 of them.", "check_against_measurements": "We found no measured energy of solution or charge level to check these against. Ten ions' bonds in silica, two silicate glasses and As₂Se₃ were a mean of 3.7% from those in X-ray absorption, and mostly too long, which missed our mark of 3%. The measured ions have compensating charges nearby, which these lack, and six are in a glass of another composition.", "known_errors": "Cells scatter by a median 0.14 eV, and in 10 trials another seed's first search moved the stablest energy by a mean of 0.15 eV (each about 6% of a typical one), and at worst by 0.65 eV. In cells four times as large, 9 energies at charge +1 moved by a mean of 0.02 eV (about 1%), 16 at +2 by 0.10 eV (2%), and 10 at higher charges by 0.25 eV (5%), and at worst by 0.53 eV. About a tenth of charged sites have a potential that is centred away from the guest, and can be further off. VASP's r²SCAN, at the same structures, differed from 21 energies of solution by a mean of 0.04 eV (1.5%). A search twice as hard found a site over 0.1 eV lower for 16 of 81 charges, and ended that much higher for 3. Real films have rarer and deeper sites, and other defects, than a few small cells do, and their density may differ.", "film_alone": {"atoms_in_a_cell": {"Si": 30, "C": 10, "O": 55, "H": 30}, "density_g_per_cm3": 1.79, "r²SCAN_permittivity_at_Γ_as_a_median_of_three_cells": {"static": 3.27, "optical": 2.07}, "gap_at_Γ_eV": {"r²SCAN": 6.36, "r²SCAN+rVV10": 6.22, "PBEsol": 5.68, "HSE06": 7.25, "DD-PBE0": 10.12}}, "definitions": "An energy of solution is that of moving one atom from its own crystal (hcp Re, relaxed in each semilocal method on a dense mesh), or from the vacuum, to the lowest site found in a cell. Any electrons go to or from the middle of that method's gap. A real contact sets another Fermi level, and each eV higher adds the charge × 1 eV, so a negative energy needn't mean that the metal dissolves. A charge is the whole cell's, and needn't be the guest's oxidation state. Its images are corrected by Kumagai and Oba's scheme. Charges from 0 to +2 were tried. A learned potential relaxed over 100 starts in a cell, in its voids and its bonds, and at each charge r²SCAN relaxed the lowest few and some others. The guest replaces no atom, so a slow reaction with the film could end lower. A charge has values only if r²SCAN leaves no loose electron, hole or spin in the film in at least half of the cells, though the film's own bonds may take up or give a pair of electrons. A level under 0 or over the gap lies in a band. Two of the film's atoms count as bonded up to 0.33 Å over their covalent radii's sum, unless both are Si, Ge, B or P and they share two or more N, O or C neighbours. A bond is listed as broken or made only if their distance also changes by over 0.5 Å, and a metal's contacts with metals, Si or Ge aren't listed.", "stablest_charge_at_mid-gap": {"r²SCAN": "+1", "r²SCAN+rVV10": "+1", "PBEsol": "+1", "HSE06": "+1", "DD-PBE0": "+1"}, "its_mean_energy_of_solution_eV": {"from_its_crystal": {"r²SCAN": 5.07, "r²SCAN+rVV10": 5.07, "PBEsol": 5.19}, "from_the_free_atom": {"r²SCAN": -2.44, "r²SCAN+rVV10": -2.89, "PBEsol": -3.6, "HSE06": -1.9, "DD-PBE0": -1.34}}, "references'_moments_μB": {"the_free_atom": 5.0}, "mean_charge_levels_over_the_valence_edge_eV": {"r²SCAN": {"+2/+1": 0.19, "+1/0": 3.59}, "r²SCAN+rVV10": {"+2/+1": 0.21, "+1/0": 3.63}, "PBEsol": {"+2/+1": -0.4, "+1/0": 3.48}, "HSE06": {"+2/+1": 1.03, "+1/0": 4.22}, "DD-PBE0": {"+2/+1": 3.15, "+1/0": 5.88}}, "methods_agree_on": {"the_stablest_charge": true, "the_sign_from_its_crystal": true, "the_sign_from_the_free_atom": true}, "by_charge": {"0": {"mean_from_its_crystal_eV": {"r²SCAN": 5.47, "r²SCAN+rVV10": 5.59, "PBEsol": 5.82}, "mean_from_the_free_atom_eV": {"r²SCAN": -2.03, "r²SCAN+rVV10": -2.37, "PBEsol": -2.96, "HSE06": -1.31, "DD-PBE0": -0.53}, "r²SCAN_lowest_sites": {"cell 1": {"from_its_crystal_eV": 5.27, "film's_bonds_changed": {"broken": {"Si–O": 1, "C–H": 2}}, "neighbours_Å": "H 1.62, H 1.67, C 1.84, O 1.90, Si 2.44", "guest's_Bader_charge_e": 0.99, "cell's_moment_μB": 1.0, "guest's_Hirshfeld_moment_μB": 0.83, "highest_filled_level": {"over_the_film's_valence_edge_eV": 2.06, "share_on_the_guest": 0.55}, "lowest_empty_level": {"over_the_film's_valence_edge_eV": 3.94, "share_on_the_guest": 0.58}, "atoms_within_3.6_Å_of_the_guest_xyz": "H 1.46 -0.45 -0.55; H 0.52 -1.56 0.29; C 0.55 0.90 1.50; O -1.11 0.95 -1.21; H 1.35 1.56 1.09; Si -1.58 -1.85 0.14; O -1.32 -2.42 -1.39; H 0.08 0.73 -3.18; O -3.13 -1.32 0.16; Si -1.72 2.27 -1.90; Si 0.16 1.39 3.23; H 3.18 -1.49 -0.64"}, "cell 2": {"from_its_crystal_eV": 5.72, "film's_bonds_changed": {"broken": {"Si–C": 1, "C–H": 1}}, "neighbours_Å": "H 1.64, C 1.85, O 2.28, Si 2.34, O 2.35", "guest's_Bader_charge_e": 0.6, "cell's_moment_μB": 1.0, "guest's_Hirshfeld_moment_μB": 0.91, "highest_filled_level": {"over_the_film's_valence_edge_eV": 3.55, "share_on_the_guest": 0.64}, "lowest_empty_level": {"over_the_film's_valence_edge_eV": 5.19, "share_on_the_guest": 0.64}, "atoms_within_3.6_Å_of_the_guest_xyz": "H -0.97 -1.15 0.66; C 1.35 -1.04 -0.72; O -0.04 1.50 1.72; Si -1.10 -0.48 -2.00; O 1.03 2.06 -0.42; H 1.53 -2.07 -0.42; H 2.09 -0.65 -1.43; Si 0.89 2.71 1.07; O -1.96 0.86 -2.48; H 0.15 -2.87 1.64; Si -0.44 1.01 3.26; O -0.19 -0.91 -3.33; O -2.32 -1.61 -2.04; Si 1.57 2.60 -1.89"}, "cell 3": {"from_its_crystal_eV": 5.43, "film's_bonds_changed": {"broken": {"Si–O": 1, "C–H": 1}}, "neighbours_Å": "H 1.64, O 1.83, C 2.03, Si 2.34", "guest's_Bader_charge_e": 0.73, "cell's_moment_μB": 1.0, "guest's_Hirshfeld_moment_μB": 0.78, "highest_filled_level": {"over_the_film's_valence_edge_eV": 2.73, "share_on_the_guest": 0.67}, "lowest_empty_level": {"over_the_film's_valence_edge_eV": 4.26, "share_on_the_guest": 0.62}, "atoms_within_3.6_Å_of_the_guest_xyz": "H 0.00 -1.07 -1.25; O 0.28 -0.70 1.67; C -0.01 1.95 -0.59; H 0.33 1.65 -1.61; Si -2.33 -0.18 0.09; H -1.04 2.32 -0.68; O -2.86 1.19 0.82; Si -0.39 -0.96 3.15; O -3.11 -0.14 -1.37; O -3.02 -1.47 0.88; Si 0.99 3.42 -0.05"}}}, "+1": {"mean_from_its_crystal_eV": {"r²SCAN": 5.07, "r²SCAN+rVV10": 5.07, "PBEsol": 5.19}, "mean_from_the_free_atom_eV": {"r²SCAN": -2.44, "r²SCAN+rVV10": -2.89, "PBEsol": -3.6, "HSE06": -1.9, "DD-PBE0": -1.34}, "r²SCAN_lowest_sites": {"cell 1": {"from_its_crystal_eV": 5.01, "charge_correction_in_that_eV": 0.45, "film's_bonds_changed": {"broken": {"Si–C": 1, "C–H": 2}}, "neighbours_Å": "H 1.63, H 1.63, C 1.70, O 2.19, O 2.25", "guest's_Bader_charge_e": 0.91, "cell's_moment_μB": 0, "highest_filled_level": {"over_the_film's_valence_edge_eV": -0.31, "share_on_the_guest": 0.42}, "lowest_empty_level": {"over_the_film's_valence_edge_eV": 4.15, "share_on_the_guest": 0.35}, "atoms_within_3.6_Å_of_the_guest_xyz": "H 0.77 0.61 -1.30; H 0.81 0.17 1.40; C 0.68 -1.55 -0.18; O -1.78 0.16 1.26; O -1.90 0.10 -1.19; Si 2.29 0.77 0.16; H 1.11 -2.54 -0.22; Si -2.97 0.10 0.10; O -1.00 2.99 0.40; Si -1.35 0.66 2.82; O -0.30 1.86 2.65; O 2.26 2.40 0.07; O 3.21 0.13 -1.02; O 3.11 0.40 1.53; Si -2.12 0.05 -2.86"}, "cell 2": {"from_its_crystal_eV": 5.15, "charge_correction_in_that_eV": 0.46, "film's_bonds_changed": {"broken": {"Si–C": 1, "C–H": 2}}, "neighbours_Å": "H 1.62, H 1.63, C 1.71, O 2.18, O 2.23, Si 2.43", "guest's_Bader_charge_e": 0.9, "cell's_moment_μB": 0, "highest_filled_level": {"over_the_film's_valence_edge_eV": -0.4, "share_on_the_guest": 0.42}, "lowest_empty_level": {"over_the_film's_valence_edge_eV": 3.75, "share_on_the_guest": 0.41}, "atoms_within_3.6_Å_of_the_guest_xyz": "H -1.24 -1.04 0.11; H -0.31 -1.08 1.17; C 1.08 -1.11 -0.72; O 0.81 1.97 -0.45; O -0.07 1.44 1.71; Si -1.19 -0.53 -2.06; H 1.81 -1.78 -1.16; Si 0.82 2.68 1.07; O -1.95 0.85 -2.46; O -0.21 -1.01 -3.28; Si -0.49 0.97 3.28; Si 1.51 2.51 -1.88; O -2.37 -1.64 -1.99; H 1.33 -3.16 0.90"}, "cell 3": {"from_its_crystal_eV": 5.04, "charge_correction_in_that_eV": 0.48, "film's_bonds_changed": {"broken": {"Si–C": 1, "C–H": 2}}, "neighbours_Å": "H 1.62, H 1.65, C 1.70, O 2.20, O 2.22", "guest's_Bader_charge_e": 1.0, "cell's_moment_μB": 0, "highest_filled_level": {"over_the_film's_valence_edge_eV": -0.44, "share_on_the_guest": 0.42}, "lowest_empty_level": {"over_the_film's_valence_edge_eV": 4.05, "share_on_the_guest": 0.35}, "atoms_within_3.6_Å_of_the_guest_xyz": "H -1.42 -0.35 0.71; H -0.04 0.96 -1.34; C -0.01 -1.42 -0.93; O 2.02 0.74 0.45; O 0.69 -0.39 2.07; Si -2.18 0.48 -1.00; H 0.05 -2.34 -1.51; Si 2.32 -0.23 1.80; O -2.49 1.97 -0.37; O -3.35 -0.56 -0.52; Si -0.15 -0.84 3.44; O -2.38 0.66 -2.59; O -1.95 2.02 2.21; H 2.61 -2.37 0.66"}}}, "+2": {"mean_from_its_crystal_eV": {"r²SCAN": 8.05, "r²SCAN+rVV10": 7.98, "PBEsol": 8.43}, "mean_from_the_free_atom_eV": {"r²SCAN": 0.55, "r²SCAN+rVV10": 0.02, "PBEsol": -0.36, "HSE06": 0.69, "DD-PBE0": 0.57}, "r²SCAN_lowest_sites": {"cell 1": {"from_its_crystal_eV": 8.42, "charge_correction_in_that_eV": 1.79, "film's_bonds_changed": {"broken": {"Si–C": 1, "C–H": 2}, "made": {"Si–H": 1}}, "neighbours_Å": "H 1.65, H 1.68, C 1.71, O 2.12, O 2.20, O 2.58", "guest's_Bader_charge_e": 1.63, "cell's_moment_μB": 1.0, "guest's_Hirshfeld_moment_μB": 0.9, "lowest_empty_level": {"over_the_film's_valence_edge_eV": -0.17, "share_on_the_guest": 0.57}, "atoms_within_3.6_Å_of_the_guest_xyz": "H 1.07 0.72 -1.03; H 1.13 0.43 1.16; C 0.71 -1.55 -0.16; O -1.87 -0.21 -0.97; O -1.63 -0.21 1.46; O -0.71 2.42 0.51; Si 2.63 0.56 0.39; H 1.19 -2.52 -0.22; Si -2.87 -0.40 0.37; O -0.07 1.37 2.81; Si -1.18 0.21 3.05; Si -2.05 -0.33 -2.67; O -0.61 -0.69 -3.26; O 3.30 -0.36 -0.73; O 2.69 2.14 0.19; Si -0.23 2.82 2.07"}, "cell 2": {"from_its_crystal_eV": 7.79, "charge_correction_in_that_eV": 1.81, "film's_bonds_changed": {"broken": {"C–H": 1}}, "neighbours_Å": "H 1.63, C 2.06, O 2.09, O 2.10, O 2.29, O 2.49", "guest's_Bader_charge_e": 1.72, "cell's_moment_μB": 3.0, "guest's_Hirshfeld_moment_μB": 2.51, "highest_filled_level": {"over_the_film's_valence_edge_eV": -1.26, "share_on_the_guest": 0.58}, "lowest_empty_level": {"over_the_film's_valence_edge_eV": 1.11, "share_on_the_guest": 0.66}, "atoms_within_3.6_Å_of_the_guest_xyz": "H -0.89 -1.30 0.41; C 1.20 -1.55 -0.65; O 0.96 0.55 1.78; O -0.59 -0.23 -2.00; O 1.83 1.34 -0.28; O -1.92 0.56 1.49; H 1.22 -2.36 0.06; H 2.22 -1.22 -0.90; Si 0.12 -1.81 -2.11; Si 2.03 1.77 1.29; O -1.20 2.92 0.82; Si 0.71 -0.04 3.36; O -0.67 -0.86 3.28; Si -2.17 -0.54 2.73; Si -2.51 2.10 1.32; O -1.13 -2.78 -1.94; Si -1.22 0.69 -3.29; O 1.96 0.99 -2.84"}, "cell 3": {"from_its_crystal_eV": 7.94, "charge_correction_in_that_eV": 1.81, "film's_bonds_changed": {"broken": {"C–H": 1}}, "neighbours_Å": "H 1.62, O 2.06, C 2.07, O 2.12, O 2.42, O 2.49", "guest's_Bader_charge_e": 1.65, "cell's_moment_μB": 3.0, "guest's_Hirshfeld_moment_μB": 2.53, "highest_filled_level": {"over_the_film's_valence_edge_eV": -1.22, "share_on_the_guest": 0.6}, "lowest_empty_level": {"over_the_film's_valence_edge_eV": 1.04, "share_on_the_guest": 0.69}, "atoms_within_3.6_Å_of_the_guest_xyz": "H 0.41 -0.82 1.33; O -0.24 1.65 1.21; C -1.95 -0.17 0.67; O 0.23 -1.63 -1.33; O 0.62 0.69 -2.24; O 1.94 1.56 0.08; H -2.64 -0.06 -0.17; H -2.16 -1.11 1.19; Si -1.84 1.32 1.77; Si 0.31 -0.83 -2.82; Si 1.07 2.67 0.95; O 0.67 -3.24 0.70; Si 0.61 -3.30 -0.90; H 3.22 -1.13 -0.88"}}}}, "doubts": ["Some of these results are doubtful; see the notes after them."], "notes_on_the_results": {"doubts": ["At charge +2, the cells' sites rank quite differently in DD-PBE0 than in r²SCAN, so the mean there is probably too high, and its levels unsure."]}, "run_times": ["the guest's starting places, by geometry alone, 3 runs: 10 to 15 s each on 4 vCPUs (AMD EPYC 9755).", "relaxations with a learned potential, and not DFT, 18 runs (126 atoms): 3 to 20 s each on one shared H100.", "relaxations at each charge, in r²SCAN at the searches' cutoff, in our DFT code, 3 runs (126 atoms): 228 to 279 s each on one H100.", "single points in r²SCAN, then r²SCAN+rVV10, then PBEsol, with the search for lower states, in our DFT code, 12 runs (125 to 126 atoms): 50 to 378 s each on 8 vCPUs (AMD EPYC, AMD EPYC 9755, Intel Xeon).", "single points in HSE06, then DD-PBE0, with the search for lower states, in our DFT code, 3 runs (125 atoms): 14 to 23 s each on one H200.", "single points in HSE06, then DD-PBE0, with the search for lower states, in our DFT code, 9 runs (126 atoms): 33 to 50 s each on one H100.", "relaxations of the film with the guest taken out, in r²SCAN at the searches' cutoff, in our DFT code, 3 runs (125 atoms): 519 to 846 s each on 4 vCPUs (AMD EPYC 9755).", "relaxations at each charge, in r²SCAN at the searches' cutoff, in our DFT code, 2 runs (126 atoms): 638 to 1,391 s each on 4 vCPUs (AMD EPYC 9755).", "single points in r²SCAN, with the search for lower states, in our DFT code (125 atoms): 92 s on 8 vCPUs (AMD EPYC 9755).", "the free atom in r²SCAN, in our DFT code (1 atoms): 25 s on 8 vCPUs (AMD EPYC).", "the free atom in r²SCAN+rVV10, in our DFT code (1 atoms): 38 s on 8 vCPUs (AMD EPYC).", "the free atom in PBEsol, in our DFT code (1 atoms): 18 s on 8 vCPUs (AMD EPYC).", "the free atom in HSE06, in our DFT code (1 atoms): 29 s on 8 vCPUs (AMD EPYC).", "the free atom in DD-PBE0, in our DFT code (1 atoms): 56 s on 8 vCPUs (AMD EPYC 9755).", "the guest's own crystal, relaxed in r²SCAN, in our DFT code (2 atoms): 18 s on 8 vCPUs (AMD EPYC).", "the guest's own crystal, relaxed in r²SCAN+rVV10, in our DFT code (2 atoms): 19 s on 8 vCPUs (AMD EPYC).", "the guest's own crystal, relaxed in PBEsol, in our DFT code (2 atoms): 13 s on 8 vCPUs (AMD EPYC)."]}